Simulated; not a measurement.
{"formula": "ZrN", "space_group": "Fm-3m", "property": "relaxed structure and ground state", "method": {"name": "PBE+D3", "program": "dft", "in_general": "The crystal is relaxed with density functional theory in a plane-wave PAW code, using PBE+D3, with spin. That is PBE, a GGA functional, with the D3(BJ) correction for dispersion forces. DFT starts from a learned potential's guess (PET-MAD or PET-OMat) where that lies near the starting structure, and from the starting structure too where the guess goes far. A few collinear magnetic orders are tried wherever a moment survives, and the relaxation keeps the starting symmetry unless such an order lowers it. All this is at 0 K, for perfectly ordered crystals, without zero-point energy, spin–orbit coupling or a Hubbard U."}, "structure": {"cell": {"a": 4.559}, "sites": [["Zr", "4a", 0, 0, 0], ["N", "4b", 0.5, 0.5, 0.5]], "relaxed_in": "PBE+D3", "starting_structure": "a measured one from the Crystallography Open Database", "before_relaxation": {"space_group": "Fm-3m", "cell": {"a": 4.578}, "sites": [["Zr", "4a", 0, 0, 0], ["N", "4b", 0.5, 0.5, 0.5]]}}, "values": {"volume_Å3_per_atom": 11.84, "density_g_per_cm3": 7.38, "formation_energy_eV_per_atom": -1.887, "band_gap_eV": 0.0, "magnetic_order": "none"}, "measured": ["Measured at an unlisted temperature: a = 4.578 Å (Monatshefte für Chemie 106, 1137, 1975; COD 1538058). The relaxed volume is 1.2% smaller."], "notes_on_the_results": {"notes": ["Relaxed ZrN: space group Fm-3m, 2 atoms in the primitive cell, 11.84 Å³ per atom, 7.38 g/cm³", "Neighbours: Zr has 6 N at 2.28 Å and 12 Zr at 3.22 Å [ZrN₆ octahedron]. N has 6 Zr at 2.28 Å.", "Formation energy: −1.887 eV per atom, from hcp Zr (space group P6_3/mmc) and N₂ molecules.", "Magnetism: no moments. No lower state came from starting with parallel spins.", "Band gap (PBE+D3): none, so it is a metal. The density of states at the Fermi level, averaged over about 0.1 eV, is 0.33 per eV per atom."]}, "run_times": {"this_calculation": ["PBE+D3 single point, 4 runs (2 atoms): from 1 s (7×7×7 k-mesh, spin-polarised) to 1 s (13×13×13 k-mesh, spin-polarised, light settings) on 4 vCPUs (AMD EPYC), summing to 4 s.", "PBE+D3 relaxation, 2 runs (2 atoms): 3 s (15×15×15 k-mesh, 5 steps) and 4 s (21×21×21 k-mesh, 4 steps) on 4 vCPUs (AMD EPYC).", "PBE+D3 single point with band energies (2 atoms, 12×12×12 k-mesh, bands at 256 k-points): 2 s on 4 vCPUs (Intel Xeon).", "s-dftd3, D3 dispersion energies at several volumes (2 atoms): 2 s on 4 vCPUs (AMD EPYC).", "Together these used 60 vCPU-seconds."]}}